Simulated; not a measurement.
{"formula": "Tl2PbPaCl8", "space_group": "Pmmm", "property": "band gap", "method": {"name": "HSE06, without phonons or spin–orbit coupling", "program": "dft", "known_error": "We have no test on such magnets, and in our tests on four magnetic dioxides of actinides HSE06 missed the measured gap by 0.3 eV on average."}, "notes": ["Whether the gap is direct is judged in the zone of the magnetic cell, which is twice as large as the crystal's primitive cell and folds its bands.", "Spin–orbit coupling, which is left out, splits a partly filled f shell, and may change this gap markedly.", "The remaining notes are on the crystal's structure and ground state.", "Few compounds of Pa have been made, so a missing competing phase is likelier than usual.", "A partly filled 5f shell has several states in r²SCAN, and a calculation can end in one that is up to 0.1 eV per atom above the lowest, with another gap and another ranking of the magnetic orders.", "r²SCAN puts the filled 5f levels of protactinium too high and the empty ones too low, so the real gap may be much wider than r²SCAN's, as it was by 1.5 to 2 eV in our tests of three dioxides.", "r²SCAN+rVV10 can choose the wrong magnetic order, or give one to a crystal that really has none."], "caution": "The crystal's structure or ground state is in some doubt; see the notes after the results.", "structure": {"cell": {"a": 4.849, "b": 7.487, "c": 9.674}, "sites": [["Tl", "2q", 0, 0, 0.2436], ["Pb", "1f", 0.5, 0.5, 0], ["Pa", "1h", 0.5, 0.5, 0.5], ["Cl", "2m", 0, 0.2681, 0], ["Cl", "2n", 0, 0.2944, 0.5], ["Cl", "4v", 0.5, 0.2816, 0.2738]], "relaxed_in": "r²SCAN+rVV10", "starting_structure": "a calculated one from the Alexandria database"}, "values": {"band_gap_eV": 3.08, "gap_type": "indirect, but nearly direct", "least_direct_gap_eV": 3.09, "band_gap_with_spin_orbit_eV": null}, "ground_state": {"method": "r²SCAN+rVV10", "program": "dft", "energy_above_hull_meV_per_atom": 62, "band_gap_eV": 0.9, "band_gap_with_spin_orbit_eV": 0.76, "magnetic_order": "antiferromagnetic"}, "notes_on_the_results": {"notes": ["HSE06 with spin–orbit coupling isn't set up here for magnets. The change that the coupling makes in r²SCAN+rVV10 would leave a gap of 2.95 eV, but what it does to this partly filled shell there needn't hold in HSE06.", "The remaining notes are on the crystal's structure and ground state.", "The crystal's relaxation began in space group P2/m with 12 atoms in the primitive cell, and ended within 0.03 Å of the higher symmetry of space group Pmmm.", "The ground state's moments on protactinium are the spins alone, without the orbital moments that spin–orbit coupling brings. The real moments on protactinium, and their order, may be quite different, or they may vanish."]}, "run_times": {"this_property": ["HSE06 single point with band energies, 2 runs (24 atoms, 20 k-points, bands at 5 k-points, spin-polarised): 9.2 to 25 min each on 32 vCPUs.", "PBEsol+U single point, 2 runs (24 atoms, 4 k-points, spin-polarised): 15 to 27 s each on 4 vCPUs (Intel Xeon).", "PBEsol+U single point (24 atoms, 4 k-points, spin-polarised): 18 s on 16 vCPUs (Intel Xeon).", "PBEsol+U search for the lowest filling of the orbitals (24 atoms, 4 k-points, spin-polarised, light settings): 3.0 min on 4 vCPUs (AMD EPYC).", "Together these used 19 vCPU-hours."]}}